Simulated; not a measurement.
{"formula": "HfNbMo14", "space_group": "Cmmm", "property": "relaxed structure and formation energy", "method": {"name": "r²SCAN", "program": "dft", "known_error": "On alloys and other crystals with few anions or none in our tests, it missed measured formation enthalpies by 0.05 eV per atom and volumes by 1.5% on average. Its competing phases and elements may have used any of our builds. Put on one zero, their energies agreed within 0.13 meV per atom in nine of ten, but about one magnetic run in fifty ended in another state."}, "notes": ["A learned potential took the relaxation's first steps, and DFT finished it. No distortion of lower symmetry was looked for, except any that an order of spins or orbitals brings, so the crystal may be unstable against one.", "The values with spin–orbit coupling rest on a further run, with no atom moved. All the others leave it out.", "The hull is built from a list of measured and predicted phases of these elements, in the same method. Most of those were relaxed by a learned potential and then loosely by DFT, which in a few left the potential's cell as it was.", "In our tests the cohesive energies of 22 transition metals missed by 0.4 eV per atom on average, and a compound carries its elements' errors in proportion.", "The states at the Fermi level are averaged over about 0.1 eV.", "A label such as Mo1 counts that element's sites, in the structure's order.", "The formation energy is relative to hcp Hf, bcc Nb and bcc Mo.", "Our list of phases has no other structure of this formula, so none was compared."], "values": {"formation_energy_eV_per_atom": -0.039, "energy_above_hull_meV_per_atom": 17, "cohesive_energy_eV_per_atom": 5.77, "band_gap_eV": 0.0, "states_at_fermi_level_per_eV_per_atom": 0.5, "unenhanced_sommerfeld_coefficient_mJ_per_K2_per_mol_of_atoms": 1.19, "density_g_per_cm3": 10.44, "volume_Å3_per_atom": 16.04, "magnetic_order": "none", "formation_energy_with_spin_orbit_eV_per_atom": -0.04, "band_gap_with_spin_orbit_eV": 0.0, "states_at_fermi_level_with_spin_orbit_per_eV_per_atom": 0.5, "dimensions_of_bonding": 3, "is_polar": false, "nearest_neighbours_Å": {"Mo–Mo": 2.68, "Hf–Mo": 2.75, "Nb–Mo": 2.75}, "neighbours": {"Hf": "12 Mo (4 at 2.75, 4 at 2.82 and 4 at 3.19 Å) and 2 Nb at 3.17 Å", "Nb": "12 Mo (4 at 2.75, 4 at 2.81 and 4 at 3.20 Å) and 2 Hf at 3.17 Å", "Mo1, Mo2 and Mo4": "14 Mo (8 at 2.68 to 2.75 and 6 at 3.13 to 3.17 Å)", "Mo3": "2 Hf at 2.75 Å, 2 Nb at 2.75 Å and 10 Mo (4 at 2.77, 2 at 3.17 and 4 at 3.23 Å)", "Mo5": "12 Mo (8 at 2.73 to 2.77 and 4 at 3.16 to 3.17 Å), 1 Hf at 3.19 Å and 1 Nb at 3.20 Å", "Mo6": "12 Mo (6 at 2.68 to 2.75 and 6 at 3.13 to 3.23 Å), 1 Nb at 2.81 Å and 1 Hf at 2.82 Å"}, "lowest_mixture_of_other_formulas": [{"formula": "NbMo15", "space_group": "Pm-3m", "share_of_atoms": 0.625, "formation_energy_eV_per_atom": -0.026, "structure_is_by_analogy": true}, {"formula": "HfMo2", "space_group": "Fd-3m", "share_of_atoms": 0.188, "formation_energy_eV_per_atom": -0.166, "structure_is_from": "the Materials Project"}, {"formula": "NbMo7", "space_group": "P4/mmm", "share_of_atoms": 0.188, "formation_energy_eV_per_atom": -0.048, "structure_is_from": "OQMD"}], "energy_above_that_mixture_meV_per_atom": 17}, "structure": {"cell": {"a": 6.346, "b": 8.989, "c": 9.001}, "sites": [["Hf", "2a", 0, 0, 0], ["Nb", "2b", 0.5, 0, 0], ["Mo", "2c", 0.5, 0, 0.5], ["Mo", "2d", 0, 0, 0.5], ["Mo", "4e", 0.25, 0.25, 0], ["Mo", "4f", 0.25, 0.25, 0.5], ["Mo", "8n", 0, 0.2496, 0.2526], ["Mo", "8o", 0.2518, 0, 0.2585]], "relaxed_in": "r²SCAN", "before_relaxation": {"source": "a calculated one from the Alexandria database", "space_group": "Cmmm", "cell": {"a": 6.368, "b": 9.026, "c": 9.026}, "sites": [["Hf", "2a", 0, 0, 0], ["Nb", "2b", 0.5, 0, 0], ["Mo", "2c", 0.5, 0, 0.5], ["Mo", "2d", 0, 0, 0.5], ["Mo", "4e", 0.25, 0.25, 0], ["Mo", "4f", 0.25, 0.25, 0.5], ["Mo", "8n", 0, 0.2496, 0.2523], ["Mo", "8o", 0.2514, 0, 0.2576]]}}, "notes_on_the_results": {"notes": ["The relaxed crystal is itself among the listed phases, one from Alexandria.", "No lower state came from starting with parallel spins."]}, "run_times": {"relaxation_and_ground_state": ["The learned potential PET-MAD, first guess at the structure, which DFT may not use (16 atoms): 20 s on 4 vCPUs (AMD EPYC).", "r²SCAN single point, 2 runs (16 atoms): 26 s (144 k-points, light settings) and 27 s (32 k-points, spin-polarised) on 4 vCPUs (Intel Xeon).", "r²SCAN single point, 3 runs (16 atoms): from 9 s (144 k-points, spin-polarised, light settings) to 17 s (864 k-points) on 16 vCPUs (AMD EPYC), summing to 36 s.", "r²SCAN relaxation (16 atoms, 144 k-points, 5 steps): 15 s on 16 vCPUs (Intel Xeon).", "r²SCAN single point with band energies (16 atoms, 180 k-points, bands at 154 k-points): 26 s on 16 vCPUs (Intel Xeon).", "r²SCAN single point with density of states (16 atoms, 108 k-points, 864-point k-mesh for the density of states): 14 s on 16 vCPUs (AMD EPYC).", "r²SCAN+SOC single point with density of states (16 atoms, 108 k-points, 864-point k-mesh for the density of states): 53 s on 16 vCPUs (AMD EPYC).", "Together these used 43 vCPU-minutes."]}}